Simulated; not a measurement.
{"formula": "Tl2CeSnTe4", "space_group": "P2/m", "property": "Mössbauer parameters", "of": {"nucleus": "119Sn"}, "method": {"name": "r²SCAN+rVV10", "program": "dft", "known_error": "In our tests its isomer shifts missed 27 measured ones by 0.12 mm/s on average, and its splittings were typically a quarter off, and too large for tin(II)."}, "notes": ["The parameters are for atoms at rest. Velocities are for the γ ray of 23.87 keV. The splitting has the sign of eQVzz, for the excited level's tabulated quadrupole moment Q of −132 mb (Stone, IAEA, INDC(NDS)-0833, 2021).", "The hyperfine field rests on the calculated magnetic order, leaves out its orbital and dipolar parts, and isn't given as a value. At Sb in Pd₂MnSb it was 15% too large (Phys. Rev. C 13, OSTI 7362589).", "The isomer shift is against CaSnO₃ or SnO₂, from the density at the nucleus by a straight line that is fitted to the measured shifts of 27 sites. How well it ranks similar crystals hasn't been tested.", "Spin–orbit coupling is left out, which can move the gradients at and beside Tl, Ce, Sn and Te. In our tests it moved some heavy elements' by next to nothing, and Bi's in Bi₂Se₃ by over half.", "The gradients are those of the magnetic state, whose order, uneven filling of the orbitals or slight distortion can give a site a gradient or an asymmetry that the structure's symmetry forbids.", "The remaining notes are on the crystal's structure and ground state.", "r²SCAN leaves the 4f electron of trivalent Ce at the Fermi level, which can make an insulator a metal. A partly filled 4f shell has several states in r²SCAN, and a calculation can end in one that is up to 0.1 eV per atom above the lowest.", "r²SCAN+rVV10 can give a metal moments that are too large, or that the real one lacks, and can choose the wrong order."], "values": {"sites": {"Sn": {"isomer_shift_mm_per_s": 3.13, "quadrupole_splitting_mm_per_s": -0.31, "Vzz_1e21_V_per_m2": 3.67, "asymmetry": 0.24, "Vzz_axis": "at 75° to its shortest bond (to Te)", "contact_hyperfine_field_T": null}}}, "structure": {"cell": {"a": 7.959, "b": 4.399, "c": 8.308, "beta": 107.81}, "sites": [["Tl", "1a", 0, 0, 0], ["Tl", "1e", 0.5, 0.5, 0], ["Ce", "1f", 0, 0.5, 0.5], ["Sn", "1g", 0.5, 0, 0.5], ["Te", "2m", 0.2431, 0, 0.723], ["Te", "2n", 0.2599, 0.5, 0.2772]], "relaxed_in": "r²SCAN+rVV10", "starting_structure": "a calculated one from the Alexandria database"}, "ground_state": {"method": "r²SCAN+rVV10", "program": "dft", "energy_above_hull_meV_per_atom": 37, "magnetic_order": "antiferromagnetic"}, "notes_on_the_results": {"notes": ["At Sn the calculation gives a contact hyperfine field of zero.", "By Löwdin's projections, Sn's valence shell holds 1.77 s and 1.97 p electrons, of which the p orbital along the axis of Vzz holds 0.64 electrons, and the two across it 0.67 each on average. These counts move charge from anions to cations, so they compare only between sites with like neighbours, and to about 0.03 electron. In our tests an imbalance of under 0.2 electron followed the gradient poorly. In a few test crystals an s electron was worth about +3.6 mm/s of shift, and a p electron −0.4."]}, "run_times": {"this_property": ["r²SCAN+rVV10 single point with electric field gradients, 2 runs (16 atoms, spin-polarised): 2.9 min (168 k-points) and 4.2 min (360 k-points) on 16 vCPUs (Intel Xeon).", "r²SCAN+rVV10 single point (16 atoms, 168 k-points, spin-polarised): 4.4 min on 16 vCPUs (Intel Xeon).", "Together these used 3.1 vCPU-hours."]}}